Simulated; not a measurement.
{"material": "amorphous Si₈₇Ca₁₃ oxynitride with 62% N", "family": "silicate glasses and oxynitrides", "design": {"base": "Si", "second": "Ca", "second_percent": 13, "third": null, "third_percent": 0, "fourth": null, "fourth_percent": 0, "nitrogen": 62}, "nominal_atomic_percent": {"Ca": 5.36, "N": 36.46, "O": 22.35, "Si": 35.84}, "method": "One cell of this glass, which learned potentials quenched from the melt and DFT then relaxed. One cell's values scatter about the glass's. Springs kept the hot anions from pairing. So fast a quench leaves more disorder than a real glass has, and the composition may really crystallise or unmix. VASP then calculated the cells in r²SCAN+rVV10 at one k-point, without spin. A cell counts as relaxed if no force is over 0.15 eV/Å. A learned potential proposes how the ions follow a strain or a field, and directions in which it slides are pinned. That can leave one cell's modulus a fifth too high. The moduli are Voigt's averages, an upper bound. Neighbours are counted within 1.32 times the cation's usual distance to its three nearest anions, and their means are over the cations. The mean bond length averages each kind of bond's median. The formation energy is from the elements' crystals and molecules, whose runs had their own cutoff and k-meshes, with no correction. The electrons' responses are plain r²SCAN's. The spectrum is of independent electrons on a finer mesh, with the empty bands raised by HSE06's shift. Tauc's line is fitted where α is 30,000 to 200,000 per cm, and no gap is given where it ends well below the cells' lowest transitions. The index is at 633 nm, from ε∞ in a finite field, with that spectrum's dispersion.", "check_against_measurements": {"summary": "Against measurements on dense films and bulk glasses of oxides and oxynitrides, this method's mean error, and its root-mean-square error in a change, were: density 1% low and 5% (45 cases); Young's modulus 18% low and 21% (29 cases); index 1% high and 3% (34 cases); dielectric constant κ 3% low and 37% (76 cases); Tauc gap 13% low and 23% (31 cases, and 1 with no value). Over amorphous materials of all sorts, they were 1% high and 2% for 50 bond lengths, and 1% high and 13% for 53 coordination numbers. No formation energy or thermal conductivity was compared.", "properties": {"density": {"bar": "met", "least_change_taken_as_resolved": "12%"}, "Young's modulus": {"bar": "missed, with an error in a change of 21% (23% among films), against a bar of 11% and 64% for predicting no change", "least_change_taken_as_resolved": "26%"}, "refractive index": {"bar": "missed, with an error in a change of 4.1% among films, against a bar of 3.5% and 19% for predicting no change", "least_change_taken_as_resolved": "7%"}, "dielectric constant κ": {"bar": "missed, with an error in a change of 37% (45% among films), against a bar of 15% and 90% for predicting no change", "least_change_taken_as_resolved": "45%"}, "Tauc gap": {"bar": "missed, with an error in a change of 23%, against a bar of 9% and 39% for predicting no change", "least_change_taken_as_resolved": "26%"}, "mean bond length": {"bar": "missed, with an error in a change of 2.7% among films, against a bar of 2% and 22% for predicting no change", "least_change_taken_as_resolved": "4%"}, "mean coordination number": {"bar": "missed, with an error in a change of 13% (15% among films), against a bar of 10% and 69% for predicting no change", "least_change_taken_as_resolved": "17%"}}}, "atoms_in_the_cell": {"Ca": 5, "N": 36, "O": 21, "Si": 35}, "density_g_per_cm3": 3.035, "youngs_modulus_gpa": 198.667, "mean_coordination": 4.425, "mean_bond_length_angstrom": 1.9, "formation_energy_ev_per_atom": -1.795, "static_dielectric_constant": 9.579, "refractive_index": 1.902, "tauc_gap_ev": 5.188, "bulk_modulus_gpa": 146.755, "shear_modulus_gpa": 77.947, "electronic_dielectric_constant": 3.531, "hse06_gap_between_levels_at_gamma_ev": 4.817, "failures": [], "structure_from_the_learned_potential": {"cubic_cell_side_angstrom": 10.351, "positions_angstrom": {"Ca": [[2.816, 8.656, 4.154], [7.096, 0.584, 4.614], [3.873, 6.552, 1.407], [4.196, 5.418, 6.823], [0.856, 8.963, 1.165]], "N": [[9.711, 6.553, 1.977], [2.285, 6.585, 8.353], [5.894, 9.166, 8.549], [7.659, 0.023, 0.045], [7.202, 6.879, 8.548], [2.876, 8.897, 10.127], [2.012, 3.702, 8.032], [0.54, 8.33, 6.889], [1.662, 2.478, 3.072], [4.914, 7.587, 3.41], [8.628, 7.13, 6.036], [9.477, 1.84, 3.839], [6.237, 4.228, 8.646], [7.481, 1.971, 1.514], [9.011, 4.951, 4.498], [6.076, 7.981, 6.101], [5.142, 0.42, 0.254], [9.593, 2.438, 9.668], [8.428, 9.188, 7.579], [2.742, 10.259, 2.036], [3.487, 4.782, 10.091], [10.251, 0.87, 1.187], [2.254, 1.33, 9.794], [0.536, 5.557, 6.571], [8.598, 5.133, 10.098], [7.055, 1.343, 8.103], [6.529, 9.843, 2.692], [5.877, 5.35, 5.254], [5.24, 2.791, 6.216], [4.557, 2.515, 8.869], [0.706, 5.116, 10.207], [5.56, 4.007, 1.069], [10.13, 0.158, 8.72], [10.035, 7.815, 9.725], [5.901, 3.15, 3.426], [7.37, 7.151, 3.468]], "O": [[3.935, 2.13, 1.969], [0.343, 7.523, 4.314], [7.803, 4.709, 2.258], [7.605, 2.945, 5.359], [6.213, 7.752, 0.831], [1.968, 7.345, 2.348], [8.413, 4.799, 7.294], [1.212, 0.117, 4.727], [1.095, 5.116, 3.488], [2.735, 6.889, 5.71], [2.436, 3.88, 5.367], [9.151, 9.538, 4.735], [2.967, 1.432, 7.027], [9.191, 1.047, 6.292], [4.637, 7.029, 9.281], [10.346, 3.153, 5.929], [9.946, 3.482, 1.688], [3.702, 1.249, 4.392], [3.515, 4.529, 3.018], [3.596, 8.686, 7.429], [5.098, 0.111, 6.154]], "Si": [[2.925, 2.238, 8.476], [9.818, 6.371, 0.153], [6.0, 6.9, 4.591], [9.823, 3.943, 0.098], [2.148, 3.974, 3.746], [3.265, 7.911, 8.871], [6.508, 0.451, 1.353], [0.541, 1.222, 9.826], [0.114, 2.126, 2.426], [9.233, 5.58, 6.115], [5.11, 9.061, 7.01], [4.593, 3.508, 2.378], [6.34, 0.251, 9.312], [5.947, 2.693, 7.85], [1.235, 4.012, 6.523], [1.556, 6.924, 6.816], [8.666, 0.524, 7.742], [8.682, 1.339, 0.458], [4.901, 3.954, 9.83], [9.982, 8.779, 8.363], [6.09, 7.73, 9.532], [8.459, 5.911, 3.082], [9.815, 8.237, 5.503], [4.146, 1.466, 5.925], [6.894, 3.457, 2.017], [2.096, 5.059, 9.226], [6.285, 8.179, 2.523], [3.376, 0.038, 0.422], [7.506, 7.825, 7.115], [2.909, 1.292, 2.932], [0.727, 6.595, 3.008], [6.155, 3.732, 5.019], [7.646, 5.22, 8.682], [10.08, 0.575, 4.937], [9.125, 3.248, 4.822]]}}, "structure_relaxed_by_dft": {"cubic_cell_side_angstrom": 10.345, "positions_angstrom": {"Ca": [[2.811, 8.634, 4.146], [7.093, 0.593, 4.599], [3.879, 6.556, 1.409], [4.292, 5.551, 6.919], [0.863, 8.951, 1.165]], "N": [[9.703, 6.55, 1.975], [2.283, 6.58, 8.347], [5.892, 9.16, 8.533], [7.651, 0.029, 0.049], [7.194, 6.872, 8.542], [2.865, 8.889, 10.13], [2.003, 3.69, 8.035], [0.541, 8.325, 6.88], [1.659, 2.48, 3.069], [4.905, 7.575, 3.403], [8.628, 7.129, 6.033], [9.466, 1.836, 3.833], [6.238, 4.221, 8.64], [7.478, 1.969, 1.525], [8.993, 4.944, 4.498], [6.055, 7.956, 6.103], [5.133, 0.412, 0.251], [9.589, 2.435, 9.661], [8.421, 9.18, 7.582], [2.734, 10.243, 2.041], [3.491, 4.786, 10.079], [10.255, 0.87, 1.19], [2.257, 1.318, 9.786], [0.547, 5.554, 6.556], [8.594, 5.129, 10.086], [7.054, 1.339, 8.102], [6.52, 9.836, 2.696], [5.872, 5.344, 5.264], [5.235, 2.779, 6.21], [4.552, 2.509, 8.861], [0.706, 5.113, 10.198], [5.557, 4.0, 1.065], [10.122, 0.156, 8.715], [10.037, 7.814, 9.723], [5.887, 3.155, 3.426], [7.362, 7.142, 3.47]], "O": [[3.92, 2.126, 1.961], [0.357, 7.527, 4.306], [7.8, 4.708, 2.247], [7.595, 2.936, 5.354], [6.189, 7.747, 0.83], [1.976, 7.329, 2.337], [8.415, 4.79, 7.292], [1.209, 0.113, 4.709], [1.089, 5.116, 3.497], [2.758, 6.886, 5.712], [2.447, 3.863, 5.361], [9.133, 9.535, 4.733], [2.96, 1.419, 7.019], [9.191, 1.05, 6.287], [4.632, 7.029, 9.25], [10.34, 3.156, 5.93], [9.946, 3.481, 1.684], [3.7, 1.254, 4.385], [3.508, 4.532, 3.004], [3.586, 8.693, 7.431], [5.09, 0.106, 6.138]], "Si": [[2.917, 2.229, 8.468], [9.812, 6.367, 0.153], [5.987, 6.887, 4.588], [9.817, 3.94, 0.094], [2.146, 3.975, 3.745], [3.249, 7.91, 8.87], [6.495, 0.45, 1.355], [0.543, 1.217, 9.817], [0.117, 2.123, 2.422], [9.235, 5.575, 6.113], [5.102, 9.055, 7.001], [4.584, 3.502, 2.368], [6.332, 0.248, 9.308], [5.942, 2.689, 7.84], [1.249, 4.009, 6.516], [1.562, 6.921, 6.803], [8.658, 0.526, 7.738], [8.678, 1.339, 0.469], [4.898, 3.943, 9.823], [9.984, 8.775, 8.351], [6.086, 7.729, 9.521], [8.452, 5.904, 3.085], [9.813, 8.235, 5.495], [4.139, 1.466, 5.916], [6.887, 3.457, 2.02], [2.094, 5.054, 9.221], [6.279, 8.172, 2.525], [3.366, 0.043, 0.426], [7.5, 7.819, 7.105], [2.897, 1.287, 2.931], [0.725, 6.592, 3.0], [6.14, 3.727, 5.021], [7.644, 5.216, 8.677], [10.069, 0.578, 4.93], [9.118, 3.243, 4.821]]}}, "run_times": ["melt and quench on the learned potential PET-MAD-S 1.6 (with VASP's single points, to correct its pressure), 6 runs (97 to 104 atoms): 5,863 to 7,981 s each on 4 vCPUs (AMD EPYC).", "r²SCAN+rVV10 relaxation in VASP, 6 runs (97 to 104 atoms): 185 to 629 s each on 16 vCPUs (AMD EPYC, Intel Xeon).", "r²SCAN response to a field in VASP, 4 runs (97 to 100 atoms): 699 to 878 s each on 16 vCPUs (AMD EPYC, Intel Xeon).", "r²SCAN+rVV10 force constants in VASP, 4 runs (97 to 100 atoms): 327 to 581 s each on 16 vCPUs (AMD EPYC, Intel Xeon).", "r²SCAN+rVV10 elastic constants in VASP, 6 runs (97 to 104 atoms): 559 to 800 s each on 16 vCPUs (AMD EPYC, Intel Xeon).", "HSE06 levels in VASP, 4 runs (97 to 100 atoms): 91 to 178 s each on 16 vCPUs (AMD EPYC, Intel Xeon).", "r²SCAN optical spectrum in VASP, 4 runs (97 to 100 atoms): 370 to 494 s each on 16 vCPUs (AMD EPYC, Intel Xeon)."]}